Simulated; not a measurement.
{"material": "amorphous SiO₂/largely crystalline HfO₂ with an oxide layer of 50% Dy and 50% Nd", "family": "dipole layers between amorphous silica and largely crystalline hafnia", "design": {"dopant": "Dy", "codopant": "Nd", "share": 50}, "added_cations_1e14_per_cm2": {"Dy": 3.63, "Nd": 3.63}, "method": "Learned potentials made this structure. NEP89 quenched the two films, and PET-MAD relaxed them, and then, with every mass set to 25 u, melted the middle of the stack at 5000 K, held it at 3200 K for 4.5 ps, cooled it to 1400 K in 9 ps and then to 100 K, and relaxed it. r²SCAN in our DFT code at 500 eV (PAW, Γ point, dipole correction) then relaxed it for up to 12 steps, towards 0.12 eV/Å. Atoms tagged 0 stayed where the potentials put them, and those tagged 2 moved as one body. The undoped stacks' and crystalline oxides' values were calculated beforehand in our DFT code, with the same PAW files. A threshold shift is the vacuum step of a blank, which is the same stack with a layer of HfO₂, less this stack's. The learned potential is poor for open 4f shells, so it melted Y in place of Dy, and only the DFT relaxation tells the two apart. There Dy is trivalent, with its 4f electrons held in the core, so their levels are left out of the gap. The learned potential is poor for open 4f shells, so it melted La in place of Nd, and only the DFT relaxation tells the two apart. There Nd is trivalent, with its 4f electrons held in the core, so their levels are left out of the gap.", "check_against_measurements": "This method missed its check: for six elements, differences between mean shifts were 0.32 V off, where 0.25 was allowed and predicting no change gives 0.44. That supports a large change's direction, and not its size. The other quantities are unchecked. Measured with Dy alone, in other stacks: about −0.25 V from a 1 nm cap, of which an unknown share reached the interface (Van Elshocht et al., Journal of Vacuum Science and Technology B 27, 209, 2009). No measured shift was compared for Nd.", "limits": "There is no silicon channel, gate metal or fixed charge, and the layer was put at the interface by hand. The potentials have no explicit long-range electrostatics. PET-MAD's energies favour large dipoles more than r²SCAN's do, so it probably exaggerates differences between layers. The slab's free faces can set its gap. The melt's height is fixed by an assumed volume for each oxide, which the added thickness mostly repeats.", "note": "This is one small glass. Its step scatters from glass to glass by 0.6 to 1.2 V, depending on the layer, so only the mean of many is a prediction. A state's shares are as our DFT code divides it among the atoms, and another division would give other shares.", "caution": "Some of these results are doubtful; see the notes after them.", "zero_of_the_shifts": "The blank only adds HfO₂ to HfO₂, which should shift nothing, yet its vacuum step lies 0.26 ± 0.05 V from that of the stack with no layer, for an unknown cause. So the zero of these shifts is unsure by about that much, and those from the blank were mostly more negative than the measured ones.", "threshold_shift_of_all_cells_V": {"mean": -0.592, "standard_error": 0.069, "cells": 128, "mean_from_the_stack_with_no_layer": -0.327}, "r2SCAN": {"vacuum_step_hafnia_less_silica_eV": -1.05, "slab_gap_eV": 4.289, "highest_filled_state_shares": {"Si": 0.02, "O": 0.94, "Hf": 0.02, "Nd": 0.02, "Dy": 0.0}, "lowest_empty_state_shares": {"Si": 0.0, "O": 0.44, "Hf": 0.53, "Nd": 0.0, "Dy": 0.03}, "threshold_shift_V": -0.198, "largest_force_left_eV_per_angstrom": 0.063, "dopants": {"Dy": {"effective_coordination_number": 5.27, "oxygen_bond_angstrom": 2.269, "share_of_its_oxygens_on_Si": 0.38, "share_of_its_oxygens_on_Hf": 0.71}, "Nd": {"effective_coordination_number": 6.06, "oxygen_bond_angstrom": 2.438, "share_of_its_oxygens_on_Si": 0.52, "share_of_its_oxygens_on_Hf": 0.57}}, "Si_O_Si_bridges": 40, "oxygens_on_one_Si": 16, "O_O_bonds": 0}, "structure_from_the_learned_potentials": {"cell_angstrom": [10.5, 10.5, 29.0], "elements": "Si O O O O O O Si O Si O O Si O Si Si O O O O O O O Si O Si Si Si O Si O O Si O Si O O O Si Si O O O O O O Si Si O O O O O O Si Si O O O O O Si Si O O O O Si O Si O Si Hf O O Hf O O Hf Hf Hf O O Hf O O Hf O O O O O O Hf Hf O O Hf O O O O O O O O Hf O O Hf O O Hf Hf O O Hf O O O O O O Hf O Hf O O O Hf O O O Hf Hf Hf Hf O O O O O Hf Hf O O O Nd O O Dy O O O Nd Dy Nd Dy O O Dy O O Nd", "tags": "11101010101011101001100101010110001111101001011000011100110100110100000121111222111222112121221211121112111222122122121122212111121221212121222211111111111111111111", "positions_angstrom": [[9.517, 5.144, 16.521], [3.519, 1.904, 9.5], [2.505, 4.496, 11.429], [4.388, 4.452, 6.115], [4.958, 3.702, 10.894], [7.135, 4.186, 6.048], [2.213, 7.128, 11.859], [8.097, 5.47, 6.424], [2.87, 9.564, 11.55], [2.338, 1.19, 5.86], [6.072, 1.472, 9.861], [5.652, 2.505, 7.493], [5.561, 7.126, 9.673], [7.01, 6.401, 9.959], [4.0, 5.035, 11.209], [0.326, 8.301, 8.484], [5.921, 9.754, 12.952], [5.387, 7.601, 8.093], [7.51, 8.94, 7.026], [7.039, 7.403, 13.123], [8.726, 8.054, 17.112], [2.685, 3.723, 7.827], [7.8, 0.941, 7.617], [0.404, 1.705, 10.904], [9.202, 10.196, 5.471], [8.561, 3.618, 11.76], [0.176, 9.542, 5.802], [6.448, 9.603, 16.24], [9.549, 5.746, 5.723], [4.714, 2.134, 10.553], [4.594, 5.678, 12.597], [5.148, 8.707, 5.831], [6.307, 1.23, 8.264], [0.181, 9.492, 7.416], [2.932, 0.48, 12.393], [7.964, 5.071, 15.934], [9.524, 8.48, 9.456], [4.301, 6.166, 10.05], [7.398, 5.044, 9.175], [5.132, 10.328, 6.087], [8.164, 1.668, 15.44], [1.743, 5.409, 5.887], [5.978, 4.854, 8.329], [9.986, 2.82, 11.634], [0.517, 6.892, 7.694], [3.065, 0.005, 13.924], [1.737, 8.452, 11.122], [0.481, 6.482, 6.12], [0.49, 7.967, 5.335], [2.345, 2.781, 5.402], [3.814, 0.568, 5.542], [5.691, 8.279, 10.845], [1.602, 8.453, 9.496], [9.97, 3.604, 16.321], [2.765, 4.144, 6.257], [6.256, 7.944, 6.762], [9.959, 0.434, 10.525], [7.71, 9.77, 15.194], [8.501, 5.274, 7.999], [7.975, 3.969, 10.24], [6.557, 0.323, 5.424], [7.849, 10.387, 6.355], [6.719, 8.655, 12.098], [8.134, 9.285, 11.563], [1.267, 0.123, 5.23], [0.982, 2.372, 9.548], [5.297, 0.058, 7.713], [2.272, 2.344, 8.573], [1.971, 1.234, 7.443], [5.749, 4.013, 6.939], [7.004, 6.656, 6.144], [9.544, 9.388, 10.813], [9.917, 2.334, 23.335], [4.526, 3.477, 19.839], [10.133, 7.532, 19.584], [1.018, 5.96, 19.458], [1.981, 0.536, 20.108], [3.52, 4.083, 23.761], [2.077, 7.582, 22.24], [4.668, 5.831, 23.328], [4.383, 3.932, 16.34], [3.377, 8.237, 16.007], [7.028, 4.12, 20.127], [9.916, 5.834, 23.343], [5.917, 5.832, 21.743], [5.959, 0.581, 23.709], [6.231, 2.25, 19.484], [1.968, 4.178, 20.104], [8.768, 7.585, 23.77], [2.083, 6.738, 14.408], [8.771, 0.59, 23.77], [10.438, 8.762, 15.197], [8.769, 4.082, 23.765], [4.666, 9.329, 23.333], [0.968, 9.237, 19.508], [0.667, 9.327, 21.758], [4.671, 8.266, 18.69], [7.593, 3.082, 16.578], [10.229, 6.163, 15.502], [0.71, 4.085, 23.708], [4.139, 5.274, 17.971], [6.506, 6.164, 18.239], [7.182, 7.918, 20.117], [3.195, 9.33, 21.946], [5.854, 3.072, 17.618], [9.894, 10.365, 19.072], [4.755, 7.038, 17.09], [8.447, 2.335, 21.946], [0.711, 0.584, 23.708], [7.333, 7.584, 22.236], [1.533, 6.226, 17.591], [3.519, 7.582, 23.76], [9.918, 9.333, 23.345], [5.428, 5.263, 19.673], [8.446, 9.336, 21.959], [3.191, 5.832, 21.944], [1.316, 7.546, 16.079], [0.674, 2.333, 21.752], [3.223, 2.225, 17.415], [7.292, 0.634, 20.19], [0.665, 5.837, 21.756], [3.198, 2.331, 21.951], [5.96, 4.089, 23.708], [2.858, 2.299, 19.433], [3.52, 0.58, 23.764], [5.876, 9.565, 19.568], [2.586, 3.819, 15.408], [5.861, 3.123, 15.068], [8.203, 2.332, 18.345], [7.334, 0.585, 22.242], [2.096, 7.516, 20.111], [8.445, 5.835, 21.955], [5.959, 7.578, 23.704], [8.34, 7.087, 18.696], [7.33, 4.085, 22.236], [1.327, 2.806, 16.588], [4.666, 2.332, 23.34], [4.72, 0.831, 19.439], [5.92, 2.338, 21.758], [1.437, 9.219, 17.541], [0.71, 7.584, 23.718], [5.92, 9.328, 21.751], [2.082, 4.082, 22.235], [2.083, 0.581, 22.237], [5.296, 0.134, 15.744], [8.932, 4.946, 12.623], [1.59, 1.309, 11.953], [3.915, 7.832, 13.546], [4.928, 5.672, 15.475], [9.508, 5.409, 18.148], [9.736, 1.825, 19.805], [1.12, 1.049, 15.881], [0.904, 2.472, 18.54], [6.155, 8.016, 15.989], [6.542, 4.968, 13.639], [6.581, 1.13, 13.991], [1.124, 5.275, 13.0], [3.071, 10.481, 16.16], [6.828, 9.93, 17.783], [0.248, 8.796, 11.739], [8.506, 7.704, 14.961], [4.267, 1.361, 11.938], [7.409, 2.808, 12.592], [9.613, 10.424, 16.653]]}, "structure_after_r2SCAN": {"cell_angstrom": [10.5, 10.5, 29.0], "elements": "Si O O O O O O Si O Si O O Si O Si Si O O O O O O O Si O Si Si Si O Si O O Si O Si O O O Si Si O O O O O O Si Si O O O O O O Si Si O O O O O Si Si O O O O Si O Si O Si Hf O O Hf O O Hf Hf Hf O O Hf O O Hf O O O O O O Hf Hf O O Hf O O O O O O O O Hf O O Hf O O Hf Hf O O Hf O O O O O O Hf O Hf O O O Hf O O O Hf Hf Hf Hf O O O O O Hf Hf O O O Nd O O Dy O O O Nd Dy Nd Dy O O Dy O O Nd", "tags": "11101010101011101001100101010110001111101001011000011100110100110100000121111222111222112121221211121112111222122122121122212111121221212121222211111111111111111111", "positions_angstrom": [[9.328, 5.513, 16.159], [3.508, 1.878, 9.484], [2.456, 4.492, 11.348], [4.388, 4.452, 6.115], [4.932, 3.764, 10.793], [7.135, 4.186, 6.048], [2.254, 7.158, 11.727], [8.097, 5.47, 6.424], [2.892, 9.617, 11.474], [2.338, 1.19, 5.86], [6.069, 1.494, 9.858], [5.652, 2.505, 7.493], [5.507, 7.119, 9.64], [6.942, 6.375, 9.997], [3.921, 5.073, 11.108], [0.326, 8.301, 8.484], [5.823, 9.915, 12.74], [5.387, 7.601, 8.093], [7.51, 8.94, 7.026], [6.88, 7.532, 12.938], [8.59, 8.429, 16.73], [2.685, 3.723, 7.827], [7.8, 0.941, 7.617], [0.363, 1.732, 10.82], [9.202, 10.196, 5.471], [8.611, 3.716, 11.686], [0.176, 9.542, 5.802], [6.315, 9.936, 15.913], [9.549, 5.746, 5.723], [4.708, 2.19, 10.504], [4.549, 5.766, 12.442], [5.148, 8.707, 5.831], [6.307, 1.23, 8.264], [0.181, 9.492, 7.416], [2.911, 0.549, 12.282], [7.779, 5.445, 15.548], [9.513, 8.455, 9.44], [4.225, 6.177, 9.93], [7.39, 5.062, 9.163], [5.132, 10.328, 6.087], [7.99, 1.975, 15.195], [1.743, 5.409, 5.887], [5.978, 4.854, 8.329], [9.952, 2.8, 11.61], [0.517, 6.892, 7.694], [2.971, 0.139, 13.815], [1.755, 8.501, 11.065], [0.481, 6.482, 6.12], [0.49, 7.967, 5.335], [2.345, 2.781, 5.402], [3.814, 0.568, 5.542], [5.626, 8.363, 10.695], [1.612, 8.517, 9.446], [9.78, 3.976, 15.944], [2.765, 4.144, 6.257], [6.256, 7.944, 6.762], [9.93, 0.457, 10.423], [7.566, 10.108, 14.856], [8.501, 5.274, 7.999], [8.027, 3.982, 10.165], [6.557, 0.323, 5.424], [7.849, 10.387, 6.355], [6.621, 8.802, 11.928], [8.113, 9.34, 11.493], [1.267, 0.123, 5.23], [0.94, 2.42, 9.478], [5.297, 0.058, 7.713], [2.272, 2.344, 8.573], [1.971, 1.234, 7.443], [5.749, 4.013, 6.939], [7.004, 6.656, 6.144], [9.542, 9.417, 10.759], [9.7, 2.763, 22.93], [4.304, 3.892, 19.469], [9.922, 7.953, 19.206], [0.8, 6.373, 19.08], [1.764, 0.954, 19.698], [3.302, 4.512, 23.357], [1.859, 8.01, 21.835], [4.45, 6.26, 22.923], [4.185, 4.332, 15.924], [3.221, 8.571, 15.741], [6.816, 4.546, 19.736], [9.698, 6.262, 22.938], [5.7, 6.261, 21.338], [5.742, 1.01, 23.304], [6.008, 2.666, 19.095], [1.756, 4.606, 19.711], [8.55, 8.013, 23.365], [1.98, 7.005, 14.212], [8.553, 1.019, 23.365], [10.288, 9.123, 14.809], [8.551, 4.511, 23.36], [4.448, 9.758, 22.928], [0.752, 9.652, 19.12], [0.449, 9.756, 21.353], [4.482, 8.66, 18.346], [7.407, 3.447, 16.234], [10.066, 6.524, 15.159], [0.493, 4.514, 23.303], [3.944, 5.652, 17.57], [6.315, 6.575, 17.867], [6.99, 8.333, 19.73], [2.977, 9.759, 21.541], [5.651, 3.538, 17.257], [9.698, 10.777, 18.607], [4.598, 7.414, 16.769], [8.229, 2.764, 21.541], [0.493, 1.012, 23.303], [7.115, 8.012, 21.831], [1.328, 6.586, 17.231], [3.301, 8.01, 23.356], [9.7, 9.762, 22.94], [5.223, 5.661, 19.29], [8.228, 9.764, 21.554], [2.974, 6.261, 21.54], [1.152, 7.92, 15.736], [0.456, 2.761, 21.348], [3.028, 2.707, 17.025], [7.088, 1.054, 19.796], [0.448, 6.265, 21.351], [2.98, 2.759, 21.546], [5.742, 4.517, 23.303], [2.63, 2.742, 19.048], [3.302, 1.008, 23.359], [5.69, 9.969, 19.188], [2.346, 4.203, 14.936], [5.687, 3.461, 14.74], [7.975, 2.773, 18.018], [7.116, 1.014, 21.837], [1.882, 7.935, 19.713], [8.227, 6.264, 21.55], [5.741, 8.007, 23.299], [8.149, 7.498, 18.315], [7.113, 4.514, 21.831], [1.138, 3.165, 16.194], [4.448, 2.761, 22.936], [4.523, 1.231, 18.98], [5.702, 2.767, 21.353], [1.26, 9.6, 17.175], [0.492, 8.013, 23.313], [5.703, 9.757, 21.346], [1.864, 4.51, 21.83], [1.865, 1.01, 21.832], [5.167, 0.502, 15.49], [9.038, 5.07, 12.47], [1.572, 1.337, 11.821], [3.934, 7.889, 13.437], [4.76, 6.076, 15.092], [9.284, 5.794, 17.78], [9.522, 2.21, 19.404], [0.956, 1.396, 15.557], [0.695, 2.9, 18.154], [5.972, 8.375, 15.619], [6.539, 5.182, 13.348], [6.398, 1.387, 13.72], [1.127, 5.379, 12.932], [2.934, 10.802, 15.955], [6.726, 10.227, 17.452], [0.262, 8.85, 11.68], [8.389, 8.041, 14.602], [4.258, 1.468, 11.914], [7.373, 3.035, 12.491], [9.462, 10.749, 16.235]]}, "notes_on_the_results": {"known_limit": "Where our DFT code holds a lanthanide's 4f shell in the core, it uses pslibrary's PAW files with an added f projector. That projector was set by agreement with VASP, so a repeat in VASP isn't wholly independent. "}, "run_times": ["melt and quench of 2 cells with the learned potential PET-MAD, 64 runs (164 atoms): 3,372 to 6,911 s each on 4 vCPUs (AMD EPYC).", "r²SCAN relaxation in our DFT code, 128 runs (164 atoms): 130 to 1,704 s each on 16 vCPUs (AMD EPYC, Intel Xeon).", "HSE06 single point in our DFT code, 4 runs (164 atoms): 450 to 790 s each on 16 vCPUs (AMD EPYC)."]}